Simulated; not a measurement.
{"formula": "Fe3BO6", "space_group": "Pnma", "property": "magnetic ordering temperature, exchange couplings and magnons", "method": {"name": "r²SCAN+U (U = 2.5 eV on Fe) fit to collinear orders' energies, with a classical Monte Carlo", "program": "The DFT code and UppASD 6.0.2", "known_error": "On oxides and fluorides with a U it was mostly too low, and came within a quarter of the measured ordering temperature for 7 of 9 in our first test but only 1 of 11 in a second, where it gave 0.1 to 2 times the measured one, and it was far too high for a ferromagnetic iodide."}, "notes": ["The couplings are from the energies of collinear orders, with the relaxed crystal held. 23 runs were made, in cells of up to 80 atoms. The k-meshes have 27 to 45 points.", "The magnons are from linear spin-wave theory without anisotropy.", "The Curie–Weiss temperature is much rougher than an ordering temperature, and can have the wrong sign where couplings compete.", "A coupling's neighbours are the number of such pairs that an atom of its first site has, on average.", "With the same couplings, quantum spins S would have mean-field and Curie–Weiss temperatures (S + 1)/S times as large as these classical ones.", "With a U the couplings and magnons may still be too strong. Classical spins order too low, which can hide that in the temperature.", "An element's sites are numbered as they come in the structure.", "The remaining notes are on the crystal's structure and ground state.", "In our tests on oxides, the gap in r²SCAN with a U missed measured ones by 0.5 eV on average, and was about as often too wide as too narrow.", "r²SCAN+U can choose the wrong magnetic order, or give one to a crystal that really has none."], "structure": {"cell": {"a": 10.06, "b": 8.549, "c": 4.474}, "sites": [["Fe", "4c", 0.0874, 0.25, 0.0256], ["Fe", "8d", 0.1288, 0.5646, 0.5195], ["B", "4c", 0.2827, 0.25, 0.5894], ["O", "4c", 0.2814, 0.25, 0.2684], ["O", "4c", 0.4189, 0.25, 0.7249], ["O", "8d", 0.0348, 0.0824, 0.2656], ["O", "8d", 0.2148, 0.1119, 0.7342]], "relaxed_in": "r²SCAN+U (U = 2.5 eV on Fe)", "starting_structure": "a measured one from the Crystallography Open Database"}, "values": {"neel_temperature_K": 419, "mean_field_temperature_K": 761, "curie_weiss_temperature_K": -891, "model_keeps_the_order": true, "magnon_bandwidth_meV": 110, "fastest_magnon_speed_km_per_s": 14, "slowest_magnon_speed_km_per_s": 6.6, "mean_spins_with_what_they_induce_μB": {"Fe1": 5.0, "Fe2": 5.0}, "chief_couplings": [{"pair": "Fe2–Fe2", "distance_Å": 2.82, "neighbours": 1, "spins": "parallel", "J_meV": -5.2}, {"pair": "Fe2–Fe2", "distance_Å": 3.49, "neighbours": 2, "spins": "opposed", "J_meV": -13.6}, {"pair": "Fe2–Fe2", "distance_Å": 5.0, "neighbours": 2, "spins": "parallel", "J_meV": -1.5}, {"pair": "Fe2–Fe2", "distance_Å": 5.38, "neighbours": 1, "spins": "parallel", "J_meV": -5.1}, {"pair": "Fe1–Fe2", "distance_Å": 3.27, "neighbours": 2, "spins": "parallel", "J_meV": -3.7}, {"pair": "Fe1–Fe2", "distance_Å": 3.37, "neighbours": 2, "spins": "opposed", "J_meV": -58.2}, {"pair": "Fe1–Fe2", "distance_Å": 3.51, "neighbours": 2, "spins": "opposed", "J_meV": -60.6}, {"pair": "Fe1–Fe2", "distance_Å": 3.54, "neighbours": 2, "spins": "opposed", "J_meV": -10.3}, {"pair": "Fe1–Fe2", "distance_Å": 3.63, "neighbours": 2, "spins": "opposed", "J_meV": -14.6}, {"pair": "Fe1–Fe2", "distance_Å": 5.34, "neighbours": 2, "spins": "parallel", "J_meV": -3.0}, {"pair": "Fe1–Fe1", "distance_Å": 4.63, "neighbours": 2, "spins": "parallel", "J_meV": -4.2}]}, "measured": ["The measured Néel temperature is 508 K (quoted by Nomoto et al., arXiv:2404.02437, 2024)."], "ground_state": {"method": "r²SCAN+U", "program": "dft", "energy_above_hull_meV_per_atom": 3, "magnetic_order": "antiferromagnetic"}, "notes_on_the_results": {"notes": ["They are fitted to E = −Σ J e·e over pairs of unit vectors, so a positive J favours parallel spins. There are 16 couplings, out to 5.4 Å, which take in those of longer bonds. Of the couplings, 5 are too small to tell from none, and taken as none. The fit misses the energies by 0.92 meV per spin, where those energies span 210 meV per spin.", "All of one atom's couplings add up to: Fe1 +266, Fe2 +151 meV. In such a sum each counts as positive where it favours this order. In the model, parallel spins lie 210 meV per spin above this order, with the structure held.", "In the model this order is stable against every small turn, so no spiral, canting or other order lies lower."]}, "run_times": {"this_property": ["r²SCAN+U single point, 23 runs (spin-polarised): from 13 s (40 atoms, 45 k-points) to 74 s (80 atoms, 3×3×3 k-mesh) on 16 vCPUs (AMD EPYC), summing to 13 min.", "UppASD, classical Heisenberg Monte Carlo temperature scan with the model's ground state and spin waves (12 spins and 76 couplings per cell, supercells of some thousands of spins): 33 s on 16 vCPUs (AMD EPYC).", "Together these used 3.6 vCPU-hours."]}}